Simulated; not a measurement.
{"material": "amorphous Nb₀.₈Ti₀.₂O₂.₀₆N₀.₂₃ on 4H-SiC", "family": "amorphous insulators on GaN and silicon carbide", "design": {"channel": "4H-SiC", "host": "Nb", "guest": "Ti", "share": 0.2, "nitrogen": 0.1}, "what": "one periodic stack of partly crystallised Nb₀.₈Ti₀.₂O₂.₀₆N₀.₂₃ and 4H-SiC(0001), with two interfaces", "formula": "Nb24Ti6C120H24N8O72Si120", "method": "Quenched from the melt with the learned potential PET-MAD, and partly relaxed in r²SCAN with the channel's inner planes held. The barriers use this stack's line-up, HSE06 edges for the channel, and dielectric-dependent PBE0 edges for the vibrating glass. The channel is two mirrored halves, whose backs are capped with hydrogen and face each other across a gap.", "check_against_measurements": {"summary": "Barriers for holes were compared with 18 photoemission values from three groups, mostly of simple oxides on GaN. A change of insulator within one group's values was 0.63 eV off, against 1.03 eV for predicting no change, but among the metal oxides alone it was hardly better than predicting no change. Barriers for electrons failed the same check (1.6 eV off, no better than no change), and oxynitrides, the interface's own dipole and the other properties are unchecked.", "properties": {"barrier for holes": {"bar": "missed, with an error in a change of 0.63 eV, where 0.5 was allowed and predicting no change gives 1.03", "least_change_taken_as_resolved": "0.65 eV"}}, "failed": {"barrier for electrons": "an error in a change of 1.63 eV, against a bar of 0.50 and 1.60 for predicting no change"}}, "known_limit": "Against 12 measured cases on GaN and SiC, ten of this method's conduction edges were within about 0.8 eV, as often high as low. MgO's was about 3 eV too low, and that of an oxide of Al and Ti 1.5 eV too high. So a change in the barrier for electrons between insulators was no better than predicting none.", "caveats": ["By our own rule, a cell is partly crystallised if its cations' strongest Bragg peak is over half a perfect crystal's. Glassy ones have 0.15 to 0.4 of it, and some lie between.", "The hybrid's gaps of these glasses can miss those of real films by about 2 eV either way. Silica's is 9.9 eV against a measured 8.9 (Afanas'ev and Stesmans, 2000), and MgO's barriers on GaN are 2.3 eV for holes and 0.1 for electrons, against a measured 1.2 and 2.8 (Supardan and colleagues, 2019)."], "quench_ps": 13.8, "partly_crystallised": true, "strongest_bragg_peak_of_the_cations": 0.53, "barriers_ev": {"electrons": -0.482, "holes": 1.737}, "r2scan_gap_at_one_k_point_ev": 1.974, "largest_force_left_ev_angstrom": 0.102, "structure_from_learned_potential": {"lattice_angstrom": [[9.228, 5.328, 0.0], [-9.228, 5.328, 0.0], [0.0, 0.0, 47.382]], "sites_fractional": [["Si", 0.0021, 0.5048, 0.5789], ["Si", 0.1637, 0.8345, 0.5777], ["Si", 0.9996, 0.0038, 0.5766], ["Si", 0.1687, 0.3404, 0.5796], ["Si", 0.3354, 0.671, 0.5782], ["Si", 0.3324, 0.1685, 0.5776], ["Si", 0.5024, 0.5044, 0.5782], ["Si", 0.6712, 0.8415, 0.5782], ["Si", 0.5022, 0.0046, 0.5784], ["Si", 0.6642, 0.3335, 0.5791], ["Si", 0.8319, 0.6676, 0.5783], ["Si", 0.8327, 0.1696, 0.5784], ["C", 0.1671, 0.6701, 0.5648], ["C", 0.3332, 0.001, 0.5652], ["C", 0.1677, 0.1723, 0.5651], ["C", 0.3356, 0.5033, 0.5652], ["C", 0.5022, 0.8382, 0.5654], ["C", 0.4996, 0.3354, 0.5651], ["C", 0.6681, 0.6715, 0.5653], ["C", 0.8354, 0.0058, 0.5641], ["C", 0.6668, 0.1701, 0.5648], ["C", 0.8325, 0.5004, 0.5657], ["C", 0.9976, 0.8344, 0.5645], ["C", 0.0006, 0.3371, 0.5659], ["Si", 0.1666, 0.6671, 0.5253], ["Si", 0.3334, 0.9998, 0.5253], ["Si", 0.167, 0.1683, 0.5253], ["Si", 0.3336, 0.5002, 0.5255], ["Si", 0.5003, 0.8342, 0.5255], ["Si", 0.4999, 0.3336, 0.5253], ["Si", 0.6669, 0.6676, 0.5254], ["Si", 0.8336, 0.0011, 0.5249], ["Si", 0.6667, 0.1674, 0.5253], ["Si", 0.8331, 0.4996, 0.5256], ["Si", 0.9992, 0.833, 0.525], ["Si", 0.0001, 0.334, 0.5258], ["C", 0.1667, 0.5, 0.5121], ["C", 0.3333, 0.8333, 0.5121], ["C", 0.1667, 1.0, 0.5121], ["C", 0.3333, 0.3333, 0.5121], ["C", 0.5, 0.6667, 0.5121], ["C", 0.5, 0.1667, 0.5121], ["C", 0.6667, 0.5, 0.5121], ["C", 0.8333, 0.8333, 0.5121], ["C", 0.6667, 1.0, 0.5121], ["C", 0.8333, 0.3333, 0.5121], ["C", 0.0, 0.6667, 0.5121], ["C", 0.0, 0.1667, 0.5121], ["Si", 0.1667, 0.5, 0.4721], ["Si", 0.3333, 0.8333, 0.4721], ["Si", 0.1667, 1.0, 0.4721], ["Si", 0.3333, 0.3333, 0.4721], ["Si", 0.5, 0.6667, 0.4721], ["Si", 0.5, 0.1667, 0.4721], ["Si", 0.6667, 0.5, 0.4721], ["Si", 0.8333, 0.8333, 0.4721], ["Si", 0.6667, 1.0, 0.4721], ["Si", 0.8333, 0.3333, 0.4721], ["Si", 0.0, 0.6667, 0.4721], ["Si", 0.0, 0.1667, 0.4721], ["C", 0.1667, 0.6667, 0.4588], ["C", 0.3333, 0.0, 0.4588], ["C", 0.1667, 0.1667, 0.4588], ["C", 0.3333, 0.5, 0.4588], ["C", 0.5, 0.8333, 0.4588], ["C", 0.5, 0.3333, 0.4588], ["C", 0.6667, 0.6667, 0.4588], ["C", 0.8333, 0.0, 0.4588], ["C", 0.6667, 0.1667, 0.4588], ["C", 0.8333, 0.5, 0.4588], ["C", 0.0, 0.8333, 0.4588], ["C", 0.0, 0.3333, 0.4588], ["Si", 0.1667, 0.6667, 0.4189], ["Si", 0.3333, 0.0, 0.4189], ["Si", 0.1667, 0.1667, 0.4189], ["Si", 0.3333, 0.5, 0.4189], ["Si", 0.5, 0.8333, 0.4189], ["Si", 0.5, 0.3333, 0.4189], ["Si", 0.6667, 0.6667, 0.4189], ["Si", 0.8333, 0.0, 0.4189], ["Si", 0.6667, 0.1667, 0.4189], ["Si", 0.8333, 0.5, 0.4189], ["Si", 0.0, 0.8333, 0.4189], ["Si", 0.0, 0.3333, 0.4189], ["C", 1.0, 0.5, 0.4058], ["C", 0.1667, 0.8333, 0.4058], ["C", 0.0, 0.0, 0.4058], ["C", 0.1667, 0.3333, 0.4058], ["C", 0.3333, 0.6667, 0.4058], ["C", 0.3333, 0.1667, 0.4058], ["C", 0.5, 0.5, 0.4058], ["C", 0.6667, 0.8333, 0.4058], ["C", 0.5, 1.0, 0.4058], ["C", 0.6667, 0.3333, 0.4058], ["C", 0.8333, 0.6667, 0.4058], ["C", 0.8333, 0.1667, 0.4058], ["Si", 1.0, 0.5, 0.3658], ["Si", 0.1667, 0.8333, 0.3658], ["Si", 0.0, 0.0, 0.3658], ["Si", 0.1667, 0.3333, 0.3658], ["Si", 0.3333, 0.6667, 0.3658], ["Si", 0.3333, 0.1667, 0.3658], ["Si", 0.5, 0.5, 0.3658], ["Si", 0.6667, 0.8333, 0.3658], ["Si", 0.5, 1.0, 0.3658], ["Si", 0.6667, 0.3333, 0.3658], ["Si", 0.8333, 0.6667, 0.3658], ["Si", 0.8333, 0.1667, 0.3658], ["C", 0.1667, 0.6667, 0.3525], ["C", 0.3333, 0.0, 0.3525], ["C", 0.1667, 0.1667, 0.3525], ["C", 0.3333, 0.5, 0.3525], ["C", 0.5, 0.8333, 0.3525], ["C", 0.5, 0.3333, 0.3525], ["C", 0.6667, 0.6667, 0.3525], ["C", 0.8333, 0.0, 0.3525], ["C", 0.6667, 0.1667, 0.3525], ["C", 0.8333, 0.5, 0.3525], ["C", 0.0, 0.8333, 0.3525], ["C", 0.0, 0.3333, 0.3525], ["H", 0.1667, 0.6667, 0.3299], ["H", 0.3333, 0.0, 0.3299], ["H", 0.1667, 0.1667, 0.3299], ["H", 0.3333, 0.5, 0.3299], ["H", 0.5, 0.8333, 0.3299], ["H", 0.5, 0.3333, 0.3299], ["H", 0.6667, 0.6667, 0.3299], ["H", 0.8333, 0.0, 0.3299], ["H", 0.6667, 0.1667, 0.3299], ["H", 0.8333, 0.5, 0.3299], ["H", 0.0, 0.8333, 0.3299], ["H", 0.0, 0.3333, 0.3299], ["Si", 0.0007, 0.4976, 0.9993], ["Si", 0.1694, 0.8363, 0.0], ["Si", 0.9991, 0.0011, 0.0002], ["Si", 0.1659, 0.3344, 0.9997], ["Si", 0.3371, 0.6699, 0.9998], ["Si", 0.3351, 0.1672, 0.0], ["Si", 0.5022, 0.4991, 0.0002], ["Si", 0.6688, 0.8341, 0.0003], ["Si", 0.5003, 0.0012, 0.0004], ["Si", 0.6663, 0.3322, 0.9996], ["Si", 0.8322, 0.6677, 0.9993], ["Si", 0.8345, 0.1667, 0.0007], ["C", 0.1672, 0.6667, 0.0122], ["C", 0.3347, 0.001, 0.0139], ["C", 0.1677, 0.168, 0.0126], ["C", 0.3346, 0.5007, 0.0124], ["C", 0.5021, 0.8356, 0.0135], ["C", 0.5013, 0.3335, 0.0136], ["C", 0.6665, 0.6667, 0.0135], ["C", 0.8334, 0.0006, 0.0139], ["C", 0.6676, 0.1672, 0.0132], ["C", 0.8341, 0.5004, 0.012], ["C", 0.0006, 0.8337, 0.0125], ["C", 0.0, 0.3329, 0.0138], ["Si", 0.1667, 0.6666, 0.0527], ["Si", 0.3336, 0.0002, 0.0533], ["Si", 0.1668, 0.167, 0.0528], ["Si", 0.3336, 0.5002, 0.0528], ["Si", 0.5004, 0.8338, 0.0531], ["Si", 0.5004, 0.3334, 0.0532], ["Si", 0.6666, 0.6666, 0.0531], ["Si", 0.8332, 0.0001, 0.0533], ["Si", 0.6667, 0.1668, 0.0531], ["Si", 0.8334, 0.5001, 0.0525], ["Si", 0.0, 0.8333, 0.0528], ["Si", 0.9999, 0.3332, 0.0532], ["C", 0.1667, 0.5, 0.0663], ["C", 0.3333, 0.8333, 0.0663], ["C", 0.1667, 1.0, 0.0663], ["C", 0.3333, 0.3333, 0.0663], ["C", 0.5, 0.6667, 0.0663], ["C", 0.5, 0.1667, 0.0663], ["C", 0.6667, 0.5, 0.0663], ["C", 0.8333, 0.8333, 0.0663], ["C", 0.6667, 1.0, 0.0663], ["C", 0.8333, 0.3333, 0.0663], ["C", 0.0, 0.6667, 0.0663], ["C", 0.0, 0.1667, 0.0663], ["Si", 0.1667, 0.5, 0.1063], ["Si", 0.3333, 0.8333, 0.1063], ["Si", 0.1667, 1.0, 0.1063], ["Si", 0.3333, 0.3333, 0.1063], ["Si", 0.5, 0.6667, 0.1063], ["Si", 0.5, 0.1667, 0.1063], ["Si", 0.6667, 0.5, 0.1063], ["Si", 0.8333, 0.8333, 0.1063], ["Si", 0.6667, 1.0, 0.1063], ["Si", 0.8333, 0.3333, 0.1063], ["Si", 0.0, 0.6667, 0.1063], ["Si", 0.0, 0.1667, 0.1063], ["C", 0.1667, 0.6667, 0.1196], ["C", 0.3333, 0.0, 0.1196], ["C", 0.1667, 0.1667, 0.1196], ["C", 0.3333, 0.5, 0.1196], ["C", 0.5, 0.8333, 0.1196], ["C", 0.5, 0.3333, 0.1196], ["C", 0.6667, 0.6667, 0.1196], ["C", 0.8333, 0.0, 0.1196], ["C", 0.6667, 0.1667, 0.1196], ["C", 0.8333, 0.5, 0.1196], ["C", 0.0, 0.8333, 0.1196], ["C", 0.0, 0.3333, 0.1196], ["Si", 0.1667, 0.6667, 0.1594], ["Si", 0.3333, 0.0, 0.1594], ["Si", 0.1667, 0.1667, 0.1594], ["Si", 0.3333, 0.5, 0.1594], ["Si", 0.5, 0.8333, 0.1594], ["Si", 0.5, 0.3333, 0.1594], ["Si", 0.6667, 0.6667, 0.1594], ["Si", 0.8333, 0.0, 0.1594], ["Si", 0.6667, 0.1667, 0.1594], ["Si", 0.8333, 0.5, 0.1594], ["Si", 0.0, 0.8333, 0.1594], ["Si", 0.0, 0.3333, 0.1594], ["C", 1.0, 0.5, 0.1726], ["C", 0.1667, 0.8333, 0.1726], ["C", 0.0, 0.0, 0.1726], ["C", 0.1667, 0.3333, 0.1726], ["C", 0.3333, 0.6667, 0.1726], ["C", 0.3333, 0.1667, 0.1726], ["C", 0.5, 0.5, 0.1726], ["C", 0.6667, 0.8333, 0.1726], ["C", 0.5, 1.0, 0.1726], ["C", 0.6667, 0.3333, 0.1726], ["C", 0.8333, 0.6667, 0.1726], ["C", 0.8333, 0.1667, 0.1726], ["Si", 1.0, 0.5, 0.2126], ["Si", 0.1667, 0.8333, 0.2126], ["Si", 0.0, 0.0, 0.2126], ["Si", 0.1667, 0.3333, 0.2126], ["Si", 0.3333, 0.6667, 0.2126], ["Si", 0.3333, 0.1667, 0.2126], ["Si", 0.5, 0.5, 0.2126], ["Si", 0.6667, 0.8333, 0.2126], ["Si", 0.5, 1.0, 0.2126], ["Si", 0.6667, 0.3333, 0.2126], ["Si", 0.8333, 0.6667, 0.2126], ["Si", 0.8333, 0.1667, 0.2126], ["C", 0.1667, 0.6667, 0.2259], ["C", 0.3333, 0.0, 0.2259], ["C", 0.1667, 0.1667, 0.2259], ["C", 0.3333, 0.5, 0.2259], ["C", 0.5, 0.8333, 0.2259], ["C", 0.5, 0.3333, 0.2259], ["C", 0.6667, 0.6667, 0.2259], ["C", 0.8333, 0.0, 0.2259], ["C", 0.6667, 0.1667, 0.2259], ["C", 0.8333, 0.5, 0.2259], ["C", 0.0, 0.8333, 0.2259], ["C", 0.0, 0.3333, 0.2259], ["H", 0.1667, 0.6667, 0.2485], ["H", 0.3333, 0.0, 0.2485], ["H", 0.1667, 0.1667, 0.2485], ["H", 0.3333, 0.5, 0.2485], ["H", 0.5, 0.8333, 0.2485], ["H", 0.5, 0.3333, 0.2485], ["H", 0.6667, 0.6667, 0.2485], ["H", 0.8333, 0.0, 0.2485], ["H", 0.6667, 0.1667, 0.2485], ["H", 0.8333, 0.5, 0.2485], ["H", 0.0, 0.8333, 0.2485], ["H", 0.0, 0.3333, 0.2485], ["O", 0.9368, 0.9821, 0.7706], ["Nb", 0.0844, 0.1159, 0.7482], ["O", 0.1282, 0.636, 0.6606], ["O", 0.6497, 0.5052, 0.9198], ["N", 0.6722, 0.8336, 0.9637], ["O", 0.4553, 0.3443, 0.7536], ["O", 0.6715, 0.0078, 0.9237], ["O", 0.5404, 0.833, 0.6537], ["O", 0.9826, 0.0034, 0.9661], ["O", 0.3343, 0.5679, 0.6707], ["N", 0.6516, 0.1964, 0.7364], ["Nb", 0.1979, 0.1557, 0.8954], ["O", 0.229, 0.0749, 0.7545], ["Ti", 0.8572, 0.306, 0.7367], ["N", 0.4726, 0.1403, 0.7946], ["N", 0.5635, 0.8701, 0.709], ["Nb", 0.0217, 0.185, 0.6846], ["O", 0.648, 0.653, 0.6656], ["O", 0.8286, 0.5395, 0.6593], ["O", 0.0119, 0.0075, 0.6111], ["N", 0.3478, 0.1676, 0.9639], ["O", 0.9023, 0.7216, 0.7609], ["Nb", 0.1925, 0.9913, 0.6925], ["O", 0.3114, 0.1458, 0.8675], ["O", 0.1301, 0.6462, 0.7646], ["O", 0.0688, 0.7113, 0.8758], ["O", 0.3196, 0.5021, 0.809], ["Nb", 0.5174, 0.7063, 0.6843], ["O", 0.0453, 0.8515, 0.6597], ["O", 0.3582, 0.6879, 0.9655], ["Nb", 0.2031, 0.5227, 0.6387], ["O", 0.4992, 0.0028, 0.965], ["O", 0.9139, 0.4912, 0.7224], ["O", 0.3433, 0.3209, 0.9136], ["O", 0.5277, 0.6882, 0.9186], ["O", 0.1697, 0.3568, 0.6139], ["O", 0.042, 0.0182, 0.7103], ["O", 0.0107, 0.1742, 0.921], ["O", 0.6568, 0.3181, 0.9647], ["O", 0.324, 0.1509, 0.6122], ["Nb", 0.5013, 0.3423, 0.9373], ["O", 0.8281, 0.6522, 0.6131], ["N", 0.9807, 0.7664, 0.8192], ["O", 0.5259, 0.3366, 0.6592], ["O", 0.1529, 0.3413, 0.9654], ["Nb", 0.4525, 0.1548, 0.7567], ["O", 0.1202, 0.588, 0.8159], ["O", 0.6903, 0.8694, 0.6118], ["O", 0.1344, 0.8157, 0.7123], ["O", 0.8593, 0.955, 0.8216], ["Nb", 0.5054, 0.1588, 0.6429], ["Nb", 0.6956, 0.0079, 0.6404], ["O", 0.5146, 0.1763, 0.9216], ["Ti", 0.1528, 0.0155, 0.6332], ["Nb", 0.4968, 0.5345, 0.824], ["O", 0.4782, 0.3476, 0.8298], ["Nb", 0.0017, 0.67, 0.6418], ["O", 0.9359, 0.1977, 0.7208], ["O", 0.0317, 0.295, 0.8153], ["O", 0.9538, 0.3643, 0.7692], ["O", 0.8481, 0.0438, 0.6655], ["Nb", 0.5074, 0.8163, 0.9393], ["O", 0.2149, 0.2938, 0.7131], ["O", 0.0148, 0.5218, 0.6137], ["Nb", 0.8634, 0.8033, 0.7958], ["O", 0.1641, 0.2928, 0.7674], ["O", 0.2993, 0.7022, 0.8629], ["O", 0.6465, 0.3268, 0.6138], ["O", 0.3487, 0.8448, 0.9184], ["O", 0.8352, 0.1685, 0.9653], ["N", 0.3214, 0.6569, 0.6136], ["O", 0.8317, 0.8468, 0.9192], ["O", 0.818, 0.6702, 0.9651], ["O", 0.1441, 0.5016, 0.9113], ["Nb", 0.5366, 0.0272, 0.7116], ["O", 0.1857, 0.126, 0.8125], ["O", 0.5229, 0.509, 0.6125], ["O", 0.0027, 0.4795, 0.9649], ["O", 0.1831, 0.0034, 0.9161], ["O", 0.1533, 0.1275, 0.664], ["Ti", 0.7002, 0.6829, 0.9379], ["O", 0.2872, 0.9319, 0.8325], ["Nb", 0.2134, 0.69, 0.8947], ["Ti", 0.3173, 0.0057, 0.9435], ["O", 0.8389, 0.3068, 0.9208], ["O", 0.4043, 0.9624, 0.7425], ["O", 0.3128, 0.0143, 0.6563], ["O", 0.5179, 0.0235, 0.6133], ["O", 0.8163, 0.1576, 0.6127], ["Nb", 0.0262, 0.3554, 0.9375], ["O", 0.3762, 0.1064, 0.7056], ["O", 0.1884, 0.8564, 0.9656], ["O", 0.1426, 0.8355, 0.6122], ["O", 0.0516, 0.3407, 0.6663], ["N", 0.6096, 0.1089, 0.667], ["Nb", 0.651, 0.5151, 0.6421], ["O", 0.6684, 0.662, 0.8008], ["O", 0.4975, 0.5721, 0.7159], ["O", 0.524, 0.6132, 0.8564], ["Nb", 0.0196, 0.6717, 0.7399], ["Ti", 0.6781, 0.1761, 0.9379], ["Nb", 0.3532, 0.4295, 0.7376], ["O", 0.0613, 0.1526, 0.8667], ["Nb", 0.1492, 0.4759, 0.7861], ["O", 0.2943, 0.5503, 0.7563], ["Ti", 0.8592, 0.0023, 0.9393], ["Nb", 0.024, 0.1334, 0.8282], ["O", 0.5127, 0.4904, 0.9654], ["Nb", 0.3585, 0.1413, 0.8254], ["Nb", 0.1294, 0.7439, 0.836]]}, "structure_after_r2scan": {"lattice_angstrom": [[9.228, 5.328, 0.0], [-9.228, 5.328, 0.0], [0.0, 0.0, 47.382]], "sites_fractional": [["Si", 0.0007, 0.5011, 0.5784], ["Si", 0.1624, 0.8312, 0.5775], ["Si", 0.9987, 0.0005, 0.5767], ["Si", 0.1674, 0.3364, 0.5792], ["Si", 0.334, 0.6674, 0.5783], ["Si", 0.331, 0.165, 0.5776], ["Si", 0.5011, 0.5007, 0.5782], ["Si", 0.6699, 0.8371, 0.5779], ["Si", 0.5016, 0.0014, 0.5782], ["Si", 0.663, 0.3302, 0.5792], ["Si", 0.8307, 0.664, 0.5783], ["Si", 0.8315, 0.166, 0.5786], ["C", 0.1662, 0.6672, 0.5649], ["C", 0.3324, 0.9982, 0.5654], ["C", 0.1668, 0.169, 0.5652], ["C", 0.3348, 0.5005, 0.5652], ["C", 0.501, 0.8348, 0.5655], ["C", 0.4984, 0.3322, 0.5653], ["C", 0.667, 0.6681, 0.5653], ["C", 0.8345, 0.0026, 0.5643], ["C", 0.6663, 0.1674, 0.565], ["C", 0.8314, 0.4974, 0.5658], ["C", 0.9965, 0.8316, 0.5646], ["C", 0.9991, 0.3336, 0.566], ["Si", 0.1665, 0.6667, 0.5252], ["Si", 0.3333, 0.9993, 0.5253], ["Si", 0.1669, 0.1678, 0.5253], ["Si", 0.3336, 0.4998, 0.5255], ["Si", 0.5, 0.8336, 0.5254], ["Si", 0.4995, 0.3329, 0.5254], ["Si", 0.6668, 0.6671, 0.5254], ["Si", 0.8336, 0.0006, 0.5249], ["Si", 0.6667, 0.167, 0.5253], ["Si", 0.8328, 0.499, 0.5256], ["Si", 0.9988, 0.8324, 0.525], ["Si", 0.9996, 0.3332, 0.5257], ["C", 0.1667, 0.5, 0.5121], ["C", 0.3333, 0.8333, 0.5121], ["C", 0.1667, 1.0, 0.5121], ["C", 0.3333, 0.3333, 0.5121], ["C", 0.5, 0.6667, 0.5121], ["C", 0.5, 0.1667, 0.5121], ["C", 0.6667, 0.5, 0.5121], ["C", 0.8333, 0.8333, 0.5121], ["C", 0.6667, 1.0, 0.5121], ["C", 0.8333, 0.3333, 0.5121], ["C", 0.0, 0.6667, 0.5121], ["C", 0.0, 0.1667, 0.5121], ["Si", 0.1667, 0.5, 0.4721], ["Si", 0.3333, 0.8333, 0.4721], ["Si", 0.1667, 1.0, 0.4721], ["Si", 0.3333, 0.3333, 0.4721], ["Si", 0.5, 0.6667, 0.4721], ["Si", 0.5, 0.1667, 0.4721], ["Si", 0.6667, 0.5, 0.4721], ["Si", 0.8333, 0.8333, 0.4721], ["Si", 0.6667, 1.0, 0.4721], ["Si", 0.8333, 0.3333, 0.4721], ["Si", 0.0, 0.6667, 0.4721], ["Si", 0.0, 0.1667, 0.4721], ["C", 0.1667, 0.6667, 0.4588], ["C", 0.3333, 0.0, 0.4588], ["C", 0.1667, 0.1667, 0.4588], ["C", 0.3333, 0.5, 0.4588], ["C", 0.5, 0.8333, 0.4588], ["C", 0.5, 0.3333, 0.4588], ["C", 0.6667, 0.6667, 0.4588], ["C", 0.8333, 0.0, 0.4588], ["C", 0.6667, 0.1667, 0.4588], ["C", 0.8333, 0.5, 0.4588], ["C", 0.0, 0.8333, 0.4588], ["C", 0.0, 0.3333, 0.4588], ["Si", 0.1667, 0.6667, 0.4189], ["Si", 0.3333, 0.0, 0.4189], ["Si", 0.1667, 0.1667, 0.4189], ["Si", 0.3333, 0.5, 0.4189], ["Si", 0.5, 0.8333, 0.4189], ["Si", 0.5, 0.3333, 0.4189], ["Si", 0.6667, 0.6667, 0.4189], ["Si", 0.8333, 0.0, 0.4189], ["Si", 0.6667, 0.1667, 0.4189], ["Si", 0.8333, 0.5, 0.4189], ["Si", 0.0, 0.8333, 0.4189], ["Si", 0.0, 0.3333, 0.4189], ["C", 1.0, 0.5, 0.4058], ["C", 0.1667, 0.8333, 0.4058], ["C", 0.0, 0.0, 0.4058], ["C", 0.1667, 0.3333, 0.4058], ["C", 0.3333, 0.6667, 0.4058], ["C", 0.3333, 0.1667, 0.4058], ["C", 0.5, 0.5, 0.4058], ["C", 0.6667, 0.8333, 0.4058], ["C", 0.5, 1.0, 0.4058], ["C", 0.6667, 0.3333, 0.4058], ["C", 0.8333, 0.6667, 0.4058], ["C", 0.8333, 0.1667, 0.4058], ["Si", 1.0, 0.5, 0.3658], ["Si", 0.1667, 0.8333, 0.3658], ["Si", 0.0, 0.0, 0.3658], ["Si", 0.1667, 0.3333, 0.3658], ["Si", 0.3333, 0.6667, 0.3658], ["Si", 0.3333, 0.1667, 0.3658], ["Si", 0.5, 0.5, 0.3658], ["Si", 0.6667, 0.8333, 0.3658], ["Si", 0.5, 1.0, 0.3658], ["Si", 0.6667, 0.3333, 0.3658], ["Si", 0.8333, 0.6667, 0.3658], ["Si", 0.8333, 0.1667, 0.3658], ["C", 0.1667, 0.6667, 0.3525], ["C", 0.3333, 0.0, 0.3525], ["C", 0.1667, 0.1667, 0.3525], ["C", 0.3333, 0.5, 0.3525], ["C", 0.5, 0.8333, 0.3525], ["C", 0.5, 0.3333, 0.3525], ["C", 0.6667, 0.6667, 0.3525], ["C", 0.8333, 0.0, 0.3525], ["C", 0.6667, 0.1667, 0.3525], ["C", 0.8333, 0.5, 0.3525], ["C", 0.0, 0.8333, 0.3525], ["C", 0.0, 0.3333, 0.3525], ["H", 0.1667, 0.6667, 0.3299], ["H", 0.3333, 0.0, 0.3299], ["H", 0.1667, 0.1667, 0.3299], ["H", 0.3333, 0.5, 0.3299], ["H", 0.5, 0.8333, 0.3299], ["H", 0.5, 0.3333, 0.3299], ["H", 0.6667, 0.6667, 0.3299], ["H", 0.8333, 0.0, 0.3299], ["H", 0.6667, 0.1667, 0.3299], ["H", 0.8333, 0.5, 0.3299], ["H", 0.0, 0.8333, 0.3299], ["H", 0.0, 0.3333, 0.3299], ["Si", 0.9998, 0.4962, 0.9994], ["Si", 0.1685, 0.8345, 0.0004], ["Si", 0.998, 0.9995, 0.0003], ["Si", 0.1647, 0.3327, 0.9999], ["Si", 0.3362, 0.6684, 0.0001], ["Si", 0.3339, 0.1654, 0.0001], ["Si", 0.5009, 0.4972, 0.0003], ["Si", 0.6677, 0.8322, 0.0005], ["Si", 0.4993, 0.9992, 0.0007], ["Si", 0.6656, 0.3309, 0.9998], ["Si", 0.8315, 0.6662, 0.9995], ["Si", 0.8336, 0.1654, 0.001], ["C", 0.1665, 0.6652, 0.0123], ["C", 0.334, 0.9996, 0.0141], ["C", 0.1666, 0.1665, 0.0127], ["C", 0.3338, 0.4993, 0.0124], ["C", 0.5013, 0.834, 0.0137], ["C", 0.5006, 0.332, 0.0136], ["C", 0.6657, 0.6649, 0.0136], ["C", 0.8326, 0.9993, 0.014], ["C", 0.6668, 0.1658, 0.0132], ["C", 0.8335, 0.4992, 0.012], ["C", 0.9998, 0.8324, 0.0126], ["C", 0.9992, 0.3317, 0.0139], ["Si", 0.1665, 0.6662, 0.0527], ["Si", 0.3335, 1.0, 0.0534], ["Si", 0.1666, 0.1666, 0.0528], ["Si", 0.3335, 0.4998, 0.0528], ["Si", 0.5003, 0.8336, 0.0533], ["Si", 0.5002, 0.333, 0.0532], ["Si", 0.6663, 0.6663, 0.0532], ["Si", 0.833, 0.9999, 0.0534], ["Si", 0.6665, 0.1664, 0.0532], ["Si", 0.8333, 0.4998, 0.0526], ["Si", 0.9998, 0.833, 0.0528], ["Si", 0.9997, 0.3329, 0.0533], ["C", 0.1667, 0.5, 0.0663], ["C", 0.3333, 0.8333, 0.0663], ["C", 0.1667, 1.0, 0.0663], ["C", 0.3333, 0.3333, 0.0663], ["C", 0.5, 0.6667, 0.0663], ["C", 0.5, 0.1667, 0.0663], ["C", 0.6667, 0.5, 0.0663], ["C", 0.8333, 0.8333, 0.0663], ["C", 0.6667, 1.0, 0.0663], ["C", 0.8333, 0.3333, 0.0663], ["C", 0.0, 0.6667, 0.0663], ["C", 0.0, 0.1667, 0.0663], ["Si", 0.1667, 0.5, 0.1063], ["Si", 0.3333, 0.8333, 0.1063], ["Si", 0.1667, 1.0, 0.1063], ["Si", 0.3333, 0.3333, 0.1063], ["Si", 0.5, 0.6667, 0.1063], ["Si", 0.5, 0.1667, 0.1063], ["Si", 0.6667, 0.5, 0.1063], ["Si", 0.8333, 0.8333, 0.1063], ["Si", 0.6667, 1.0, 0.1063], ["Si", 0.8333, 0.3333, 0.1063], ["Si", 0.0, 0.6667, 0.1063], ["Si", 0.0, 0.1667, 0.1063], ["C", 0.1667, 0.6667, 0.1196], ["C", 0.3333, 0.0, 0.1196], ["C", 0.1667, 0.1667, 0.1196], ["C", 0.3333, 0.5, 0.1196], ["C", 0.5, 0.8333, 0.1196], ["C", 0.5, 0.3333, 0.1196], ["C", 0.6667, 0.6667, 0.1196], ["C", 0.8333, 0.0, 0.1196], ["C", 0.6667, 0.1667, 0.1196], ["C", 0.8333, 0.5, 0.1196], ["C", 0.0, 0.8333, 0.1196], ["C", 0.0, 0.3333, 0.1196], ["Si", 0.1667, 0.6667, 0.1594], ["Si", 0.3333, 0.0, 0.1594], ["Si", 0.1667, 0.1667, 0.1594], ["Si", 0.3333, 0.5, 0.1594], ["Si", 0.5, 0.8333, 0.1594], ["Si", 0.5, 0.3333, 0.1594], ["Si", 0.6667, 0.6667, 0.1594], ["Si", 0.8333, 0.0, 0.1594], ["Si", 0.6667, 0.1667, 0.1594], ["Si", 0.8333, 0.5, 0.1594], ["Si", 0.0, 0.8333, 0.1594], ["Si", 0.0, 0.3333, 0.1594], ["C", 1.0, 0.5, 0.1726], ["C", 0.1667, 0.8333, 0.1726], ["C", 0.0, 0.0, 0.1726], ["C", 0.1667, 0.3333, 0.1726], ["C", 0.3333, 0.6667, 0.1726], ["C", 0.3333, 0.1667, 0.1726], ["C", 0.5, 0.5, 0.1726], ["C", 0.6667, 0.8333, 0.1726], ["C", 0.5, 1.0, 0.1726], ["C", 0.6667, 0.3333, 0.1726], ["C", 0.8333, 0.6667, 0.1726], ["C", 0.8333, 0.1667, 0.1726], ["Si", 1.0, 0.5, 0.2126], ["Si", 0.1667, 0.8333, 0.2126], ["Si", 0.0, 0.0, 0.2126], ["Si", 0.1667, 0.3333, 0.2126], ["Si", 0.3333, 0.6667, 0.2126], ["Si", 0.3333, 0.1667, 0.2126], ["Si", 0.5, 0.5, 0.2126], ["Si", 0.6667, 0.8333, 0.2126], ["Si", 0.5, 1.0, 0.2126], ["Si", 0.6667, 0.3333, 0.2126], ["Si", 0.8333, 0.6667, 0.2126], ["Si", 0.8333, 0.1667, 0.2126], ["C", 0.1667, 0.6667, 0.2259], ["C", 0.3333, 0.0, 0.2259], ["C", 0.1667, 0.1667, 0.2259], ["C", 0.3333, 0.5, 0.2259], ["C", 0.5, 0.8333, 0.2259], ["C", 0.5, 0.3333, 0.2259], ["C", 0.6667, 0.6667, 0.2259], ["C", 0.8333, 0.0, 0.2259], ["C", 0.6667, 0.1667, 0.2259], ["C", 0.8333, 0.5, 0.2259], ["C", 0.0, 0.8333, 0.2259], ["C", 0.0, 0.3333, 0.2259], ["H", 0.1667, 0.6667, 0.2485], ["H", 0.3333, 0.0, 0.2485], ["H", 0.1667, 0.1667, 0.2485], ["H", 0.3333, 0.5, 0.2485], ["H", 0.5, 0.8333, 0.2485], ["H", 0.5, 0.3333, 0.2485], ["H", 0.6667, 0.6667, 0.2485], ["H", 0.8333, 0.0, 0.2485], ["H", 0.6667, 0.1667, 0.2485], ["H", 0.8333, 0.5, 0.2485], ["H", 0.0, 0.8333, 0.2485], ["H", 0.0, 0.3333, 0.2485], ["O", 0.9229, 0.9554, 0.7702], ["Nb", 0.0733, 0.0898, 0.7486], ["O", 0.1253, 0.6277, 0.6605], ["O", 0.646, 0.4994, 0.9199], ["N", 0.6703, 0.831, 0.964], ["O", 0.4453, 0.3203, 0.7532], ["O", 0.6699, 0.0044, 0.9241], ["O", 0.5391, 0.8197, 0.6542], ["O", 0.9804, 0.0005, 0.9662], ["O", 0.3297, 0.5554, 0.67], ["N", 0.6449, 0.1763, 0.7369], ["Nb", 0.1915, 0.1437, 0.8955], ["O", 0.2169, 0.0489, 0.755], ["Ti", 0.8501, 0.2821, 0.7372], ["N", 0.4598, 0.1172, 0.7949], ["N", 0.557, 0.8526, 0.7092], ["Nb", 0.0193, 0.1702, 0.6845], ["O", 0.6437, 0.6346, 0.6661], ["O", 0.8255, 0.5253, 0.6586], ["O", 0.0108, 0.0024, 0.6112], ["N", 0.3465, 0.1639, 0.964], ["O", 0.8897, 0.6959, 0.7604], ["Nb", 0.1816, 0.9685, 0.6924], ["O", 0.3049, 0.1288, 0.8686], ["O", 0.1187, 0.6231, 0.7649], ["O", 0.0632, 0.6924, 0.8755], ["O", 0.3033, 0.4677, 0.8108], ["Nb", 0.5124, 0.6894, 0.6835], ["O", 0.0411, 0.8392, 0.66], ["O", 0.3577, 0.6862, 0.9658], ["Nb", 0.1988, 0.5144, 0.6378], ["O", 0.4981, 0.9995, 0.9652], ["O", 0.906, 0.4664, 0.7228], ["O", 0.3356, 0.3097, 0.9141], ["O", 0.5243, 0.6828, 0.919], ["O", 0.1676, 0.3499, 0.6136], ["O", 0.0334, 0.9966, 0.7104], ["O", 0.0047, 0.1693, 0.9213], ["O", 0.6552, 0.3152, 0.9648], ["O", 0.3207, 0.1445, 0.6124], ["Nb", 0.4973, 0.3377, 0.9374], ["O", 0.8261, 0.6462, 0.6132], ["N", 0.9715, 0.7433, 0.8181], ["O", 0.5206, 0.3227, 0.6593], ["O", 0.1511, 0.3376, 0.9655], ["Nb", 0.4433, 0.1291, 0.7565], ["O", 0.1149, 0.5648, 0.8166], ["O", 0.6869, 0.8601, 0.6119], ["O", 0.1248, 0.7934, 0.7124], ["O", 0.8514, 0.9302, 0.8213], ["Nb", 0.4998, 0.1454, 0.6431], ["Nb", 0.6943, 0.9972, 0.6399], ["O", 0.5112, 0.1714, 0.9219], ["Ti", 0.1509, 0.0059, 0.6327], ["Nb", 0.4848, 0.5083, 0.8247], ["O", 0.4696, 0.3246, 0.8307], ["Nb", 0.9977, 0.6592, 0.6412], ["O", 0.9267, 0.1751, 0.7208], ["O", 0.0194, 0.2685, 0.8156], ["O", 0.9439, 0.3403, 0.77], ["O", 0.8439, 0.0301, 0.6653], ["Nb", 0.5059, 0.8128, 0.9395], ["O", 0.2057, 0.2726, 0.7134], ["O", 0.0125, 0.5143, 0.6134], ["Nb", 0.849, 0.7764, 0.7952], ["O", 0.151, 0.2662, 0.7676], ["O", 0.3011, 0.6883, 0.8639], ["O", 0.6457, 0.3216, 0.6141], ["O", 0.347, 0.8397, 0.9182], ["O", 0.8331, 0.1655, 0.9656], ["N", 0.3185, 0.6518, 0.6139], ["O", 0.8261, 0.8414, 0.9195], ["O", 0.8163, 0.6673, 0.9652], ["O", 0.1448, 0.4941, 0.9121], ["Nb", 0.5307, 0.009, 0.711], ["O", 0.1765, 0.101, 0.8132], ["O", 0.5199, 0.502, 0.6127], ["O", 0.001, 0.4767, 0.965], ["O", 0.1766, 0.996, 0.9174], ["O", 0.1491, 0.1134, 0.6645], ["Ti", 0.6967, 0.6778, 0.9384], ["O", 0.2741, 0.9083, 0.8335], ["Nb", 0.2127, 0.6806, 0.8949], ["Ti", 0.316, 0.0011, 0.9439], ["O", 0.8358, 0.304, 0.9211], ["O", 0.397, 0.942, 0.7431], ["O", 0.3093, 0.0018, 0.6563], ["O", 0.5165, 0.0164, 0.6134], ["O", 0.8144, 0.1504, 0.6131], ["Nb", 0.0228, 0.35, 0.9381], ["O", 0.3667, 0.0813, 0.7059], ["O", 0.1879, 0.8532, 0.966], ["O", 0.1411, 0.8294, 0.6122], ["O", 0.0496, 0.3277, 0.6671], ["N", 0.6035, 0.0941, 0.6676], ["Nb", 0.6466, 0.4996, 0.6414], ["O", 0.655, 0.6366, 0.8014], ["O", 0.4822, 0.5523, 0.7161], ["O", 0.5106, 0.5868, 0.8571], ["Nb", 0.0099, 0.648, 0.7398], ["Ti", 0.6761, 0.1734, 0.9385], ["Nb", 0.3448, 0.4078, 0.7379], ["O", 0.048, 0.1267, 0.8672], ["Nb", 0.1386, 0.449, 0.7872], ["O", 0.286, 0.5265, 0.7583], ["Ti", 0.8551, 0.9974, 0.9397], ["Nb", 0.0139, 0.1076, 0.8285], ["O", 0.5106, 0.4874, 0.9654], ["Nb", 0.3508, 0.1182, 0.8261], ["Nb", 0.1174, 0.7207, 0.8357]]}, "definitions": "The barrier for holes is the channel's valence edge less the insulator's, and that for electrons is the insulator's conduction edge less the channel's. By our own rule, the glass's valence edge passes over one filled level for every 20 anions, which in oxides usually puts it 0.2 to 0.7 eV under the highest, and with nitrogen can put it further. Its conduction edge passes over up to as many empty levels that are spread over fewer than ten atoms.", "run_times": ["r²SCAN and HSE06 on the channel's crystal (8 atoms): 8 s on 16 vCPUs (Intel Xeon).", "melt, quench and vibrations of the glass with PET-MAD, 6 runs (102 atoms): 1,437 to 2,042 s each on 4 vCPUs (AMD EPYC, Intel Xeon).", "r²SCAN relaxation of the glass in the DFT code, 6 runs (102 atoms): 473 to 756 s each on 16 vCPUs (AMD EPYC, Intel Xeon).", "levels of the glass in the DFT code, once with HSE06 and twice with dielectric-dependent PBE0, 6 runs (102 atoms): 294 to 626 s each on 16 vCPUs (AMD EPYC, Intel Xeon).", "melt and quench of the insulator on the channel with PET-MAD, 10 runs (278 atoms): 793 to 4,846 s each on 16 vCPUs (AMD EPYC, Intel Xeon).", "r²SCAN relaxation of the stack in the DFT code, 10 runs (374 atoms): 281 to 1,513 s each on 16 vCPUs (AMD EPYC, Intel Xeon)."]}